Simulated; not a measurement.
{"formula": "Rb2HfBr5F", "space_group": "I4mm", "property": "refractive index and optical absorption", "method": {"name": "r²SCAN+rVV10 by independent particles, moved to HSE06's gap, without excitons, local fields, phonons or spin–orbit coupling", "program": "dft", "known_error": "In our tests on 54 crystals with direct gaps over 1.2 eV, it missed the refractive index measured below the gap by 3% on average, while Abbe numbers were about a quarter too high, and absorption near the edge was often only half the measured."}, "notes": ["The onsets rest on HSE06's gap, which is too narrow in such halides, and leave out excitons, which lower a real edge and so take back part of that error. In our tests on five, that gap lay from 1.5 eV under the measured edge of absorption to 0.3 above it.", "The remaining notes are on the crystal's structure and ground state.", "The gap of a halide in r²SCAN+rVV10 is typically 25 to 35% too narrow, by our tests.", "With spin–orbit coupling a gap in r²SCAN+rVV10 is usually too narrow, so it needn't be nearer the real one than the gap without."], "caution": "Some of these results are doubtful; see the notes after them.", "values": {"refractive_index_at_long_wavelengths": 1.79, "electronic_permittivity": 3.21, "refractive_index_at_589_nm": 1.83, "refractive_index_at_589_nm_by_polarisation": {"across c": 1.86, "along c": 1.79}, "birefringence_at_long_wavelengths": 0.06, "birefringence_at_589_nm": 0.07, "abbe_number": 26, "onset_of_direct_absorption_at_1_per_μm_eV": 4.56, "onset_above_band_gap_eV": 0.31, "onset_of_direct_absorption_at_10_per_μm_eV": 4.87, "direct_absorption_at_589_nm_per_μm": 0, "efficiency_of_an_ideal_solar_cell_0.5_μm_thick_by_direct_absorption_percent": 0.0}, "structure": {"cell": {"a": 7.512, "c": 10.13}, "sites": [["Rb", "4b", 0, 0.5, 0], ["Hf", "2a", 0, 0, 0.2461], ["Br", "2a", 0, 0, 0.5048], ["Br", "8c", 0.2465, 0.2465, 0.2499], ["F", "2a", 0, 0, 0.0554]], "relaxed_in": "r²SCAN+rVV10", "starting_structure": "a calculated one from the Alexandria database"}, "ground_state": {"method": "r²SCAN+rVV10", "program": "dft", "energy_above_hull_meV_per_atom": 38, "magnetic_order": "none"}, "notes_on_the_results": {"notes": ["Every transition is moved up by 0.77 eV, which makes the least direct gap 4.24 eV, as in HSE06. That is also its band gap.", "The transition across r²SCAN+rVV10's least direct gap, at Γ, is weak: its Kane energy 2|p|²/m is 0.08 eV, as a mean over polarisations (0.12 across c and 0.00 along c). That is summed over the 2 transitions within about 0.03 eV of the lowest. The first transition at that point whose mean Kane energy is 1 eV or more lies 0.63 eV higher.", "Direct absorption that is under 1 per μm, but can still matter in a thick piece, begins at the least direct gap of 4.24 eV.", "Some polarisation reaches 1 per μm at 4.51 eV, and at 4.82 eV all of them do, a spread of 0.32 eV. By axis, it is first reached at 4.51 eV across c and 4.82 eV along c.", "Up to 11 eV, the mean ε₂, smoothed by 0.1 eV, has peaks of 3.3 at 5.1 eV and 5.1 at 9.1 eV.", "Spin–orbit coupling, which is left out, narrows the least direct gap by 0.14 eV, and may move the onsets by as much."]}, "run_times": {"this_property": ["HSE06 single point with band energies (9 atoms, 16 k-points, bands at 3 k-points): 19 s on 16 vCPUs (Intel Xeon).", "r²SCAN+rVV10 single point with independent-particle optics (9 atoms, 75 k-points, 98 bands, k·p interpolation between the k-points): 65 s on 4 vCPUs (Intel Xeon).", "r²SCAN+rVV10 single point with independent-particle optics (9 atoms, 75 k-points, 1 k-point for the optics, 26 empty bands): 43 s on 4 vCPUs (Intel Xeon).", "Together these used 12 vCPU-minutes."]}}